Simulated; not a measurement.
{"formula": "FrTl(SeO4)2", "space_group": "R-3", "property": "spin–orbit splittings at the band edges", "method": {"name": "r²SCAN with spin–orbit coupling", "program": "dft", "known_error": "In our tests on 11 semiconductors with no atom heavier than tellurium, r²SCAN's split-off energies were typically 5% under the measured ones (in Carrier and Wei, arXiv:cond-mat/0403409), while its gaps are usually too narrow, and its spin splittings have had only one test against measurement (Sakano et al., arXiv:1205.3005)."}, "notes": ["The bands, and so the gap, were made self-consistent with spin–orbit coupling, with no atom moved.", "The crystal has an inversion, which with time reversal keeps every level twofold, so no band's spins are split.", "Coordinates of k are in the reciprocal axes of the conventional cell.", "The remaining notes are on the crystal's structure and ground state.", "Nearly all the compounds of Fr from which the hull is built are copies of like elements' compounds, so a missing competing phase is likelier than usual.", "The gap in r²SCAN is typically 20 to 30% too narrow, by our tests."], "structure": {"cell": {"a": 5.197, "c": 28.053}, "sites": [["Fr", "3a", 0, 0, 0], ["Tl", "3b", 0, 0, 0.5], ["Se", "6c", 0, 0, 0.2338], ["O", "6c", 0, 0, 0.2916], ["O", "18f", -0.0033, 0.3003, 0.7856]], "relaxed_in": "r²SCAN", "starting_structure": "a guess, made by putting other elements into another crystal's structure, with its cell estimated from like compounds, by learned potentials and a fit to DFT's volumes"}, "values": {"r²SCAN_gap_without_the_coupling_eV": 2.71, "r²SCAN_gap_with_the_coupling_eV": 2.67, "valence_top_at": "zone-boundary point k = (0, 0, 1.5)", "conduction_bottom_at": "Γ", "valence_spin_splitting_meV": 0, "valence_spin_splitting_coefficient_α_eV_Å": 0, "conduction_spin_splitting_meV": 0, "conduction_spin_splitting_coefficient_α_eV_Å": 0}, "ground_state": {"method": "r²SCAN", "program": "dft", "energy_above_hull_meV_per_atom": 0, "magnetic_order": "none"}, "notes_on_the_results": {"notes": ["Without the coupling, neither edge is a threefold level that lies clear of the other bands, so no split-off energy is given."]}, "run_times": {"this_property": ["r²SCAN+SOC single point with band energies (12 atoms, 49 k-points, with a search for the band edges over many further k-points): 60 s on 16 vCPUs (AMD EPYC)."]}}